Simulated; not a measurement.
{"formula": "Pd2TiTe3", "space_group": "P2_1/m", "property": "plasma frequency and Fermi velocity", "method": {"name": "r²SCAN+rVV10", "program": "The DFT code and BoltzTraP2 26.3.1", "known_error": "In our tests on 28 metals, its plasma frequencies missed the measured ones by 13% in the median and were mostly too high, most of all in the magnets Fe and FeSn, at 1.7 and 2.6 times the measured."}, "notes": ["BoltzTraP2 interpolated the bands from 528 irreducible k-points. The sums over the Fermi surface are at 300 K, without spin–orbit coupling. The plasma frequency is Drude's, unscreened. All electrons are taken to have one mean free path λ, which isn't calculated. Correlations that make electrons heavier are left out."], "values": {"plasma_frequency_eV": 2.56, "rms_fermi_velocity_1e5_m_per_s": 2.93, "resistivity_times_mean_free_path_1e-16_ohm_m2": 24.8, "lowest_plasma_frequency_eV": 1.6, "highest_plasma_frequency_eV": 3.57, "resistivity_times_mean_free_path_along_best_axis_1e-16_ohm_m2": 13.4, "resistivity_times_mean_free_path_along_worst_axis_1e-16_ohm_m2": 57.4}, "structure": {"cell": {"a": 7.431, "b": 3.873, "c": 11.336, "beta": 116.13}, "sites": [["Pd", "2e", 0.0197, 0.25, 0.4145], ["Pd", "2e", 0.1342, 0.25, 0.0691], ["Ti", "2e", 0.9908, 0.25, 0.794], ["Te", "2e", 0.2439, 0.25, 0.6801], ["Te", "2e", 0.3038, 0.25, 0.3307], ["Te", "2e", 0.7262, 0.25, 0.0273]], "relaxed_in": "r²SCAN+rVV10", "starting_structure": "a calculated one from the Alexandria database"}, "ground_state": {"method": "r²SCAN+rVV10", "program": "dft", "energy_above_hull_meV_per_atom": 55, "magnetic_order": "none"}, "notes_on_the_results": {"notes": ["The plasma frequency is 3.57 eV along b, 2.08 at 14° from a and 1.60 at 14° from the normal to the ab plane, with a root mean square of 2.56. On their own k-mesh, these sums have 0.71 states per eV and atom at the Fermi level.", "The resistivity times λ is 13.4 × 10⁻¹⁶ Ω m² along b, 34.6 at 10° from a and 57.4 at 10° from the normal to the ab plane, with a harmonic mean of 24.8."]}, "run_times": {"this_property": ["r²SCAN+rVV10 single point with band energies, 5 runs (12 atoms, 150 k-points): from 16 s (bands at 84 k-points) to 35 s (bands at 528 k-points) on 16 vCPUs (AMD EPYC), summing to 2.0 min.", "BoltzTraP2, band interpolation and Boltzmann transport, 3 runs (12 atoms, 7 bands): from 3 s (84 irreducible k-points) to 4 s (528 irreducible k-points) on 4 vCPUs (AMD EPYC), summing to 11 s.", "Together these used 32 vCPU-minutes."]}}